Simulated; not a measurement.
{"formula": "MgMoO4", "space_group": "P2/c", "property": "the electronic and static permittivities, Born charges and optical vibrations at Γ", "method": {"name": "the dielectric response, starting from the crystal as relaxed in PBEsol", "program": "our DFT code", "run_in": "PBEsol", "as_run": ["Our DFT code calculated the response to a field and the vibrations at Γ by perturbation theory in PBEsol, for the relaxed crystal. The k-mesh may be coarse for the vibrations. It wasn't refined further, since a small error in their forces would change the static permittivity by under 4%."], "by_quantity": ["birefringence: PBEsol, of the electrons alone, at long wavelengths; in size", "refractive index: PBEsol, of the electrons alone, at long wavelengths"], "in_general": "Perturbation theory gives the electronic permittivity and, except in most magnets, the Born charges. Where it can't take the ground state's functional, another stands in. Harmonic vibrations give the ions' part. Against measurements, r²SCAN's electronic permittivity was typically 5% off (HSE06's 2%), at worst 31% high or 66% low, and the top frequency 3%. Across 120 crystals, r²SCAN's static permittivity was typically 4% off below 20, and 21% above. Our DFT code gives the electrons' response and force constants. A repeat uses VASP. Our own scripts take slopes where runs give only forces or Berry phases, impose symmetry and sum rules, find the modes, and apply Gonze and Lee's formulas.", "caveats": ["This is the dense wolframite form. The usual form is in C2/m, and is calculated apart."]}, "caution": "Some of these results are doubtful; see the notes after them.", "values": {"electronic_permittivity": 4.87, "static_permittivity": 15.2, "refractive_index": 2.206, "birefringence": 0.278, "lowest_optical_vibration_at_Γ_in_cm⁻¹": 109, "highest_vibration_at_Γ_without_the_longitudinal_shift_in_cm⁻¹": 886, "highest_vibration_at_Γ_with_the_longitudinal_shift_in_cm⁻¹": 903}, "structure": {"cell": {"a": 4.696, "b": 5.689, "c": 4.88, "beta": 90.09}, "sites": [["Mg", "2e", 0, 0.1774, 0.25], ["Mo", "2f", 0.5, 0.6875, 0.25], ["O", "4g", 0.2432, 0.1219, 0.5991], ["O", "4g", 0.2845, 0.3943, 0.0605]], "relaxed_in": "PBEsol", "starting_structure": "a calculated one from the Materials Cloud three-dimensional crystals database, as copied in the data set Massive Atomic Diversity"}, "notes_on_the_results": {"notes": ["Our DFT code calculated the response to a field and the vibrations at Γ by perturbation theory in PBEsol, for the relaxed crystal. The k-mesh may be coarse for the vibrations. It wasn't refined further, since a small error in their forces would change the static permittivity by under 4%.", "Electronic permittivity ε∞, with the ions held: 4.65 along b, and from 4.36 to 5.60 in the plane of a and c, with a mean of 4.87. Well below the gap and above the vibrations, the mean gives a refractive index of 2.206, and the birefringence is 0.278.", "Born charges in e, as means over directions: Mg +2.72 (principal values +2.40, +2.51 and +3.25), Mo +5.53 (principal values +4.14, +5.25 and +7.20), O1 −1.98 (principal values −3.76, −1.23 and −0.95), O2 −2.15 (principal values −3.76, −1.78 and −0.90).", "Static permittivity, with the ions free and the cell held: 12.0 along b, and from 13.1 to 20.4 in the plane of a and c, with a mean of 15.2. Of the 10.3 that the ions add to the mean, 2.69 comes from the vibration at 240 cm⁻¹ (kinetic energy 78% O and 19% Mo), 1.28 from that at 573 cm⁻¹ (82% O and 18% Mo) and 0.98 from that at 354 cm⁻¹ (64% Mg and 30% O). The lowest vibration that adds 0.1 or more is at 172 cm⁻¹ (76% O and 21% Mg), and adds 0.96. The polar vibrations' mean frequency, weighted by what each adds and taken over inverse squares, is 280 cm⁻¹.", "Optical vibrations at Γ, without the longitudinal shift, run from 109 to 886 cm⁻¹, and number 33. The lowest one's kinetic energy is 79% Mo and 15% O, and the highest one's 92% O. With the field that a long polar wave brings, the highest frequency in any direction is 903 cm⁻¹, and that vibration's kinetic energy is 79% O and 19% Mo."]}, "run_times": {"this_calculation": ["Our DFT code, PBEsol DFPT Γ-point phonons, permittivity and Born charges with their ground state (12 atoms, 108 k-points, further k-points of its own for the field's response): 13 s on 16 vCPUs (AMD EPYC)."]}}